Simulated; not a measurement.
{"formula": "Cu3CdCl8", "space_group": "C2/m", "property": "band gap", "method": {"name": "HSE06, without phonons or spin–orbit coupling", "program": "dft", "known_error": "In our tests on 44 magnetic insulators of 3d metals, HSE06 missed the measured gap, mostly an edge of absorption, by 0.7 eV on average, and was usually too wide."}, "notes": ["Whether the gap is direct is judged in the zone of the magnetic cell, which is twice as large as the crystal's primitive cell and folds its bands.", "The remaining notes are on the crystal's structure and ground state.", "r²SCAN+rVV10 can choose the wrong magnetic order, or give one to a crystal that really has none."], "values": {"band_gap_eV": 2.26, "gap_type": "indirect", "least_direct_gap_eV": 2.55, "sizes_of_the_largest_moments_within_atomic_spheres_μB": {"Cu": 0.67, "Cl": 0.14}}, "structure": {"cell": {"a": 12.797, "b": 6.884, "c": 6.876, "beta": 119.71}, "sites": [["Cu", "2a", 0, 0, 0], ["Cu", "4f", 0.25, 0.25, 0.5], ["Cd", "2b", 0, 0.5, 0], ["Cl", "4i", 0.2626, 0, 0.2892], ["Cl", "4i", 0.251, 0, 0.7306], ["Cl", "8j", -0.0023, 0.226, 0.2418]], "relaxed_in": "r²SCAN+rVV10", "starting_structure": "a calculated one from the Alexandria database"}, "ground_state": {"method": "r²SCAN+rVV10", "program": "dft", "energy_above_hull_meV_per_atom": 33, "band_gap_eV": 0.65, "magnetic_order": "antiferromagnetic"}, "run_times": {"this_property": ["HSE06 single point with band energies (24 atoms, 15 k-points, bands at 6 k-points, spin-polarised): 2.1 min on 16 vCPUs (Intel Xeon)."]}}